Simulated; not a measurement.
{"defect": "Cl in place of O", "place": "8.7 Å from the electrode's outer plane at interface 1, in the amorphous Al₂O₃", "stack": "amorphous Al₂O₃ between Mo(110) electrodes with 6.2 more O per nm²", "series": ["Cl in place of O, in a stack of amorphous Al₂O₃ between Mo(110) electrodes with 6.2 more O per nm², by its depth", "Impurities in place of O in the middle of the oxide, in a stack of amorphous Al₂O₃ between Mo(110) electrodes with 6.2 more O per nm², by the element", "Cl in place of O in the middle of the oxide, for amorphous Al₂O₃ between electrodes, by the electrode"], "model": "The clean cell has 259 atoms and an area of 112 Å², with sides of 10.3 and 10.9 Å. It repeats the electrode and the oxide with no vacuum, so it's a shorted capacitor with two interfaces, whose outer planes of metal are 19.3 Å apart. The electrode is 5 atomic planes of bcc Mo(110). It has r²SCAN's lattice. The oxide has 7 O atoms beyond its formula for each interface. So thin a glass lies partly in layers along the electrodes. The learned potential PET-MAD melted the oxide and cooled it over 19 ps to its bulk's density, with springs that kept the electrode whole and the layers from mixing. r²SCAN took one of 3 such stacks, in which less space charge was frozen than in the lowest, tried 14 local disturbances on it (none of the last round lowered it by over 0.06 eV), and relaxed its atoms and period. It is one model, and a real interface has many structures. A barrier comes from a straight line through the oxide's inner potentials, extended towards the metal, though in a glass they can bend. ", "method": "Plane-wave PAW DFT, with waves that fade out about a cutoff of 510 eV and end at 561, a shifted 2×2×1 k-mesh and 0.2 eV of Gaussian smearing, extrapolated to none. The meta-GGA r²SCAN and the screened hybrid HSE06 each relaxed all the atoms, and the meta-GGA LAK is a single point on r²SCAN's structures. Each functional's last run had a search for lower electronic states, and a free spin unless a note says otherwise. A hybrid gives the oxide the widest gap of these, and is the least suited to the metal. The learned potential PET-MAD relaxed 15 starts at this site. r²SCAN relaxed 3 of the resulting forms, and then the lowest with its ions moved as for a higher and a lower charge. HSE06 began from r²SCAN's lowest, from any near rival of another charge, and with those moves if a level lay near the Fermi level. Before r²SCAN's lowest form was chosen, another learned potential relaxed 64 distortions of the best so far, and r²SCAN relaxed 2 of the new forms that it gave. The lattice is the clean stack's. Every formation energy includes r²SCAN's step to a 4×4×1 mesh, which is +0.00 eV. The oxide's band edges are its bulk's in the same functional, lined up by the potential at its inner atoms. A glass's lie in the tails of its bands. The cell is neutral, so any charge on the defect comes from the electrodes, whose Fermi level sets it. Every value is for this cell's 8.9 × 10¹³ defects per cm², with no correction to a lone defect. Inside the oxide that density favours smaller charges, lowers a positive defect's levels and raises a negative one's. No value has vibrations or temperature.", "known_errors": "Against 10 measured barriers for electrons, in stacks with stoichiometric interfaces, HSE06 was 1.34 eV off on average (42% of their size), mostly too low. That failed our check, as it did no better between like cases than predicting no change. Against 8 measured barriers for electrons, in stacks with oxidised interfaces, HSE06 was 0.80 eV off on average (25% of their size), mostly too low. That failed our check, as it did no better between like cases than predicting no change. A defect's shift of the barrier had the measured sign in 9 of 9 cases in HSE06, as a median over sites, though 7 of those medians were under 0.1 eV. No formation energy or size of a shift was checked. Where this model's barriers differ from a real gate's, a defect inside the oxide can take another charge there, and its energy differs by about its charge times that. In r²SCAN, doubling the cell's area (at one k-point) lowered the formation energies of charged defects inside the oxide by 0.07 to 0.21 eV in HfO₂ (four cases, averaging 3.5% of their mean size) and by 0.4 to 0.5 eV in SiO₂ (three, 23%). It moved two in amorphous Al₂O₃ by −0.1 and +0.7 eV, the second of which had rebuilt the small cell's glass, and two at an interface by up to 0.06 eV. A harder search, from other random starts, agreed within 0.02 eV in 22 of 23 sampled cases, and lowered one O vacancy in a glass by 1.4 eV (23%). Both used only PET-MAD. Further starts from another learned potential lowered 5 of 50 cases by over 0.1 eV, by a median of 0.4 eV (19%) and up to 4.8, and the method says whether this case had those. No search annealed, so a lower form can still be missed, above all in a glass.", "notes": ["In HSE06 and r²SCAN the bonding also changed over 5 Å from the defect (O115–Al122), which is particular to this model, and the bands' shifts include that dipole.", "By a continuum model that is good to about a factor of two, with a charge of +1 its periodic copies raise the formation energy by roughly 0.1 eV, against a lone defect's between the same electrodes."], "conventions": "A formation energy exchanges atoms with Cl₂ molecules and O₂ molecules. Edges and peaks count from the Fermi level, and the near atoms' places from the defect, with z rising through the oxide from interface 1 to 2. The barrier runs from the Fermi level to the oxide's conduction edge, and HSE06's is for its own relaxed stack. The bands' shift fades towards a far electrode because the two are shorted. A peak is one in the density of Kohn–Sham states on the oxide's atoms near the defect, between −5 and +2.8 eV, and isn't a charge transition level. An orbital of both spins that lay wholly on those atoms would count as two states. The defect's charge state counts from the clean site, and is inferred from the count of electrons, the spin and the electrode's gain of Bader electrons, where those agree. Other charge states are given if they were found within 0.7 eV in r²SCAN, or 0.35 in HSE06. The electrode's gain is a tenth to four fifths of the charge, since the oxide's polarisation offsets part of it, and its outer layer can take part.", "the_site_in_the_clean_stack_in_r²SCAN": [{"atom": "O85", "bonds_angstrom": ["Al 1.74", "Al 1.85", "Al 1.91"], "bader_charge": -1.72}], "formation_energy_eV": {"HSE06": 4.21, "LAK": 4.55, "r²SCAN": 4.37}, "inferred_charge_state": {"HSE06": "+1", "LAK": "+1", "r²SCAN": "+1"}, "electron_barrier_of_the_clean_interface_eV": {"HSE06": 1.69, "LAK": 1.5, "r²SCAN": 1.46}, "agreement_of_the_functionals": {"formation_energy": "the same sign in all, with a spread of 0.34 eV, or 8% of its mean size"}, "relaxed_structure": {"HSE06": {"bonds_angstrom": {"Cl260": {"Al183": 2.17, "Al159": 2.53}}, "new_bonds_between_host_atoms_angstrom": {"Al96–O209": 2.04, "O115–Al122": 2.16}, "broken_bonds_angstrom": {"O155–Al204": 2.67, "O209–Al242": 2.77}, "largest_move_of_a_host_atom_angstrom": {"within 5 Å": 0.64, "beyond": 0.41}, "near_atoms_angstrom": {"Cl260": [0.0, 0.0, 0.0], "Al183": [-0.89, -0.17, 1.97], "Al159": [2.29, 0.93, -0.56], "Al167": [-0.17, 2.67, 0.17], "O239": [1.55, 2.18, 0.6], "O155": [2.18, -0.58, -1.69], "O102": [-2.09, -1.36, 1.53], "O219": [-0.27, -2.96, -0.12], "O182": [-1.96, 2.24, -0.17], "O90": [-1.44, 0.91, -2.6], "O141": [-0.25, -1.7, -2.66], "Al207": [-1.98, -2.53, 0.15], "O129": [-1.66, 1.32, 2.45], "O244": [0.02, -0.69, 3.32], "Al204": [0.88, -2.91, -1.65], "O89": [-2.67, -1.88, -1.32], "Al101": [-1.92, -0.97, -2.82]}}, "r²SCAN": {"bonds_angstrom": {"Cl260": {"Al183": 2.17, "Al159": 2.41, "Al167": 2.64}}, "new_bonds_between_host_atoms_angstrom": {"O115–Al122": 2.09}, "broken_bonds_angstrom": {"O155–Al204": 2.44}, "largest_move_of_a_host_atom_angstrom": {"within 5 Å": 0.42, "beyond": 0.37}}}, "other_minima_without_the_electronic_search": {"r²SCAN": [{"eV_higher": 0.13, "bonded_to": "two Al"}, {"eV_higher": 0.54, "bonded_to": "two Al"}, {"eV_higher": 0.69, "bonded_to": "three Al"}]}, "electrons": {"HSE06": {"oxide_edges_nearest_the_defect_in_the_clean_stack_eV": {"valence": -3.79, "conduction": 1.65}, "those_edges_as_the_layer_of_defects_shifts_them_eV": {"valence": -4.22, "conduction": 1.22}, "peaks_that_it_adds_in_that_gap": "none found", "bader_electrons_gained_by_the_electrode": 0.48, "bader_charges": {"Cl260": -0.85, "Al183": 2.54, "Al159": 2.56}, "their_changes_from_the_clean_stack": {"Al183": -0.03, "Al159": -0.01}, "spin_on_the_near_atoms_muB": 0.0, "shift_of_the_oxide's_bands_eV_by_distance_from_that_interface": {"4 Å": -0.21, "7 Å": -0.41, "10 Å": -0.4, "13 Å": -0.25, "16 Å": -0.14}}, "LAK": {"oxide_edges_nearest_the_defect_in_the_clean_stack_eV": {"valence": -3.01, "conduction": 1.47}, "those_edges_as_the_layer_of_defects_shifts_them_eV": {"valence": -3.59, "conduction": 0.89}, "peaks_that_it_adds_in_that_gap": "none found", "bader_electrons_gained_by_the_electrode": 0.47, "bader_charges": {"Cl260": -0.88, "Al183": 2.57, "Al159": 2.58, "Al167": 2.59}, "their_changes_from_the_clean_stack": {"Al183": -0.02, "Al159": -0.01, "Al167": -0.01}, "spin_on_the_near_atoms_muB": 0.0, "shift_of_the_oxide's_bands_eV_by_distance_from_that_interface": {"4 Å": -0.21, "7 Å": -0.49, "10 Å": -0.49, "13 Å": -0.34, "16 Å": -0.22}}, "r²SCAN": {"oxide_edges_nearest_the_defect_in_the_clean_stack_eV": {"valence": -2.94, "conduction": 1.43}, "those_edges_as_the_layer_of_defects_shifts_them_eV": {"valence": -3.52, "conduction": 0.86}, "peaks_that_it_adds_in_that_gap": "none found", "bader_electrons_gained_by_the_electrode": 0.45, "bader_charges": {"Cl260": -0.88, "Al183": 2.56, "Al159": 2.57, "Al167": 2.58}, "their_changes_from_the_clean_stack": {"Al183": -0.02, "Al159": -0.01, "Al167": -0.01}, "spin_on_the_near_atoms_muB": 0.0, "shift_of_the_oxide's_bands_eV_by_distance_from_that_interface": {"4 Å": -0.21, "7 Å": -0.47, "10 Å": -0.48, "13 Å": -0.33, "16 Å": -0.21}}}, "run_times": ["search of the defect's forms with the learned potential PET-MAD (259 atoms): 192 s on 16 vCPUs (AMD EPYC).", "relaxation with r²SCAN, 9 runs (259 atoms): 69 to 1,180 s each on 16 vCPUs (AMD EPYC, Intel Xeon).", "single point with r²SCAN, 4 runs (259 atoms): 315 to 943 s each on 16 vCPUs (AMD EPYC).", "relaxations with a learned potential, and not DFT (259 atoms): 15 s on one shared H100.", "single point with HSE06, 2 runs (259 atoms): 155 to 164 s each on one H200.", "relaxation with HSE06 (259 atoms): 38 s on one H100.", "single point with HSE06 (259 atoms): 148 s on one H100.", "relaxation with HSE06, 2 runs (259 atoms): 27 to 64 s each on one H200.", "single point with LAK, 2 runs (259 atoms): 894 to 1,242 s each on 16 vCPUs (AMD EPYC)."]}